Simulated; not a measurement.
{"formula": "Cu(SO2)2(PF6)2", "space_group": "Fdd2", "property": "effective masses", "method": {"name": "r²SCAN without spin–orbit coupling or phonons, as the bare bands' conductivity masses, averaged over each edge's carriers at 300 K", "program": "The DFT code and BoltzTraP2 26.3.1"}, "notes": ["A carrier's mass is the harmonic mean over directions.", "The distance to the next band is the least at one k-point, among the states within 0.1 eV of the edge.", "A density-of-states mass is that of one band with both spins which would hold as many carriers.", "The moments are held in their order, which a real crystal may have lost at 300 K. Another order, even of nearly the same energy, can halve or double a heavy mass.", "Values are capped at 50 mₑ. A heavier mass is only rough, and the interpolation's noise can make it far too light.", "Coordinates of k are in the reciprocal axes of the conventional cell.", "The remaining notes are on the crystal's structure and ground state.", "r²SCAN binds monovalent Cu in oxides too weakly against divalent Cu and the metal, by about 0.1 eV for each Cu atom in our test against measurement. So it makes Cu₂O unstable against CuO and Cu, though the real one is stable.", "r²SCAN can choose the wrong magnetic order, or give one to a crystal that really has none."], "caution": "Some of these results are doubtful; see the notes after them.", "structure": {"cell": {"a": 14.464, "b": 17.765, "c": 8.763}, "sites": [["Cu", "8a", 0, 0, -0.0395], ["P", "16b", 0.0979, 0.1959, 0.9108], ["S", "16b", 0.0979, 0.1608, 0.4186], ["O", "16b", 0.0682, 0.1086, 0.3052], ["O", "16b", 0.0811, 0.4653, 0.6235], ["F", "16b", 0.0187, 0.2078, 0.0366], ["F", "16b", 0.0246, 0.1918, 0.7772], ["F", "16b", 0.0676, 0.4326, 0.0489], ["F", "16b", 0.0731, 0.4481, 0.3085], ["F", "16b", 0.1089, 0.2853, 0.8951], ["F", "16b", 0.0921, 0.1055, 0.9416]], "relaxed_in": "r²SCAN", "starting_structure": "a calculated one from the Open Quantum Materials Database"}, "values": {"electron_mass_mₑ": "over 50", "electron_masses_by_direction_mₑ": {"along c": "over 50", "along a": "over 50", "along b": "over 50"}, "electron_density_of_states_mass_mₑ": 21, "effective_density_of_conduction_states_at_300_K_per_cm3": 2.4e+21, "conduction_bottom_at": "zone-boundary point k = (1, 1, 0)", "distance_to_the_next_conduction_band_of_its_spin_eV": 0.0, "distance_to_the_conduction_bottom_of_the_other_spin_eV": 1.45, "hole_mass_mₑ": 25, "hole_masses_by_direction_mₑ": {"along b": 16, "along a": 24, "along c": "over 50"}, "hole_density_of_states_mass_mₑ": 7.5, "effective_density_of_valence_states_at_300_K_per_cm3": 5.1e+20, "valence_top_at": "Γ", "distance_to_the_next_valence_band_of_its_spin_eV": 0.0, "distance_to_the_valence_top_of_the_other_spin_eV": 0.53}, "ground_state": {"method": "r²SCAN", "program": "dft", "energy_above_hull_meV_per_atom": 34, "magnetic_order": "ferromagnetic", "kind_of_order_is_decided_in_this_method": false}, "notes_on_the_results": {"notes": ["The conduction band comes within 0.02 eV of its bottom at Γ too.", "Electrons, whose edge lies at the zone-boundary point k = (1, 1, 0): 340 mₑ along c, 630 along a and 1300 along b, with a harmonic mean of 570. Their band comes within 0.02 eV of that edge at Γ, where the gap counts as direct. Their density-of-states mass, that of one band with both spins which would hold as many carriers as all their valleys do, is 20.9 mₑ. Two bands of one spin meet at the edge, to within 5 meV. The other spin's edge lies about 1.45 eV higher.", "Holes, whose edge lies at Γ: 16.2 mₑ along b, 23.8 along a and 58 along c, with a harmonic mean of 24.8. Their density-of-states mass, that of one band with both spins which would hold as many carriers as all their valleys do, is 7.45 mₑ. At the edge's own wavevector, the next band of its spin lies 0.14 eV lower. Among the states within 0.1 eV of the edge, that vertical distance falls to zero. The other spin's edge lies about 0.53 eV lower.", "HSE06 puts the conduction bottom at Γ, so the electrons' masses may differ from these.", "HSE06 puts the valence top at zone-boundary point k = (0.5, 0.5, 0.5), so the holes' masses may differ from these.", "The gap of these bands, 1.49 eV, is well under HSE06's, 4.34, but HSE06 can overstate the gaps of such compounds, so either may be the nearer.", "The remaining notes are on the crystal's structure and ground state.", "The crystal's relaxation moved far from the starting structure.", "The magnetic order is undecided, since the lowest states are too close to rank with confidence.", "Without a U, the gap in r²SCAN of a compound with moments on an open d shell can be several times too narrow."], "on_the_method": {"known_error": "We have no test on magnets or on bands as narrow as its electrons' and holes', whose masses depend strongly on the functional, and whose real carriers often hop as small polarons."}}, "run_times": {"this_property": ["r²SCAN single point with band energies, 7 runs (42 atoms, 128 k-points, spin-polarised): from 48 s (bands at 27 k-points) to 4.3 min (bands at 160 k-points) on 16 vCPUs (AMD EPYC), summing to 20 min.", "BoltzTraP2, band interpolation and Boltzmann transport (42 atoms, 4 bands, 36 irreducible k-points): 2 s on 4 vCPUs (AMD EPYC).", "Together these used 5.4 vCPU-hours."]}}